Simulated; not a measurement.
{"formula": "ZrSe2S", "space_group": "P2_1/m", "property": "electric field gradients and quadrupole couplings", "method": {"name": "r²SCAN+rVV10", "program": "dft", "known_error": "In our tests on 74 crystals, 83 quadrupole couplings of various elements lay typically 10% from the measured ones, and within 25% four times in five, though small ones can be far off."}, "notes": ["The gradients are for atoms at rest. Vzz is the tensor's principal value of largest size. A coupling is the size of eQVzz/h, for the isotope's tabulated quadrupole moment Q (Stone, IAEA, INDC(NDS)-0833, 2021). A site's number counts its element's sites in the structure's order."], "caution": "The crystal's structure or ground state is in some doubt; see the notes after the results.", "values": {"sites": {"Zr": {"Vzz_1e21_V_per_m2": 0.89, "asymmetry": 0.07, "isotope": "91Zr", "quadrupole_coupling_size_MHz": 3.77, "highest_NQR_line_MHz": 1.13}, "Se1": {"Vzz_1e21_V_per_m2": 54.0, "asymmetry": 0.07}, "Se2": {"Vzz_1e21_V_per_m2": -3.91, "asymmetry": 0.77}, "S": {"Vzz_1e21_V_per_m2": 20.7, "asymmetry": 0.1, "Vzz_axis": "towards a neighbouring Se", "isotope": "33S", "quadrupole_coupling_size_MHz": 34.7, "highest_NQR_line_MHz": 17.4}}}, "structure": {"cell": {"a": 5.348, "b": 3.731, "c": 9.308, "beta": 97.83}, "sites": [["Zr", "2e", 0.2093, 0.25, 0.3384], ["Se", "2e", 0.6317, 0.25, 0.8476], ["Se", "2e", 0.7345, 0.25, 0.4441], ["S", "2e", 0.0372, 0.25, 0.8178]], "relaxed_in": "r²SCAN+rVV10", "starting_structure": "a calculated one from the Open Quantum Materials Database"}, "ground_state": {"method": "r²SCAN+rVV10", "program": "dft", "energy_above_hull_meV_per_atom": 40, "magnetic_order": "none"}, "notes_on_the_results": {"notes": ["By Löwdin's projections, S's p orbital along the axis of Vzz holds 1.12 electrons, and the two across it 1.62 each on average. These counts move charge from anions to cations, so they compare only between sites with like neighbours, and to about 0.03 electron. In our tests such counts followed large changes of a gradient, but not always those of about 10%.", "The remaining notes are on the crystal's structure and ground state.", "The crystal lies 40 meV per atom above another structure of this formula, one from OQMD in space group P2_1/m too but with its atoms arranged differently.", "At its size, the gap in r²SCAN+rVV10 is typically 20 to 40% too narrow, by our tests, and can be under half the real one."]}, "run_times": {"this_property": ["r²SCAN+rVV10 single point with electric field gradients (8 atoms, 210 k-points): 15 s on 4 vCPUs (AMD EPYC).", "r²SCAN+rVV10 single point (8 atoms, 210 k-points): 18 s on 4 vCPUs (AMD EPYC).", "Together these used 2.2 vCPU-minutes."]}}